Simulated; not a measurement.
{"formula": "Ti2Mn3Ru", "space_group": "P6_3/mmc", "property": "orbital make-up of the electronic states", "method": {"name": "r²SCAN, with Löwdin's projections of the states", "program": "our DFT code", "known_error": "In our tests on 61 crystals, our DFT code and VASP agreed within 0.05 eV on a centre and 1 point on a share nine times in ten, but another choice of orbitals often changes a share by 10 to 60% of itself, and typically moves a centre by 0.1 eV, or by 0.3 for an early metal's d and 0.7 for a metal's p."}, "notes": ["Our DFT code projects the states on free atoms' orbitals, made orthogonal by Löwdin's method, and our own script averages over energy, so counts and shares are approximate.", "A shell's centre is the mean energy of the middle 80% of its filled states, over all its element's atoms, and its marks are the means around their 10% and 90% points. Its count includes its share of the bonds, so a formally empty shell has one too.", "Energies are from the Fermi level, and states are counted down to −12 eV, or −17 for Ti 3d. A shell may have gaps between its marks, so its centre is a mean and needn't be a level. Weight in a distant band can pull a mark far out, and the centre too.", "Densities of states are of both spins, and are converged to about 5%, except beside narrow peaks and in dips. Those at the Fermi level are averaged over about 0.1 eV, so beside a steep edge they take in its tail.", "The rest of the states lies in shells that aren't named, such as most elements' outer s, or in no orbital, as between the atoms. Most metals' empty p shells aren't projected on, so their neighbours' counts and shares take in part of that weight.", "The remaining notes are on the crystal's structure and ground state.", "A non-collinear magnetic order, of which none was calculated, may be lower.", "r²SCAN can give a metal moments that are too large, or that the real one lacks, and can choose the wrong order."], "caution": "The crystal's structure or ground state is in some doubt; see the notes after the results.", "structure": {"cell": {"a": 4.899, "c": 8.155}, "sites": [["Ti", "4f", "1/3", "2/3", 0.0682], ["Mn", "6h", 0.8272, 0.6544, 0.25], ["Ru", "2a", 0, 0, 0]], "relaxed_in": "r²SCAN", "starting_structure": "a calculated one from the Alexandria database"}, "values": {"filled_shells": {"Ti 3d": {"electrons_per_atom": 2.8, "centre_eV": -1.66, "lower_mark_eV": -3.9, "upper_mark_eV": -0.3}, "Mn 3d": {"electrons_per_atom": 5.8, "centre_eV": -2.51, "lower_mark_eV": -4.2, "upper_mark_eV": -0.7}, "Ru 4d": {"electrons_per_atom": 7.4, "centre_eV": -2.94, "lower_mark_eV": -4.5, "upper_mark_eV": -1.1}}, "states_at_the_fermi_level_per_eV_per_atom": 0.52, "mean_states_per_eV_per_atom_in_ranges_from_the_fermi_level": {"−1.5 to 0 eV": 1.09, "−0.3 to 0 eV": 0.62, "0 to 0.3 eV": 0.75, "0 to 1.5 eV": 1.14}, "shares_at_the_fermi_level_percent": {"Ti 3d": 43, "Mn 3d": 34, "Ru 4d": 10, "the rest": 13}, "states_at_the_fermi_level_per_eV_per_atom_of_its_element": {"Ti 3d": 0.67, "Mn 3d": 0.36, "Ru 4d": 0.32}}, "ground_state": {"method": "r²SCAN", "program": "our DFT code", "energy_above_hull_meV_per_atom": 118, "magnetic_order": "antiferromagnetic"}, "notes_on_the_results": {"notes": ["Within 1.5 eV of the Fermi level the density of states, per eV and atom and averaged over about 0.1 eV, is highest (1.55) at +1.25 eV. Within 1.5 eV of the Fermi level it is lowest (0.50) at −0.05 eV.", "The remaining notes are on the crystal's structure and ground state.", "In its magnetic order, a distortion strains the crystal by up to 1.1% and shifts atoms by up to 0.06 Å, which is averaged out in the structure that is given."]}, "run_times": {"this_property": ["Our DFT code, r²SCAN single point with density of states (24 atoms, 175 k-points, 832-point k-mesh for the density of states, spin-polarised): 79 s on 16 vCPUs (AMD EPYC)."]}}